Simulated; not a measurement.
{"formula": "AgC2N3", "space_group": "P3_121", "property": "phonon spectrum", "method": {"name": "harmonic phonons by finite displacements in r²SCAN+rVV10", "program": "The DFT code for the forces and phonopy 4.13 for the interpolation, with our own scripts for the force constants and sums", "known_error": "In our tests of r²SCAN on insulators without moments, the highest optical frequency at Γ, without any longitudinal shift, was typically 1.3% from the measured one (91 crystals) and the entropy at 298 K 1.2% (62), with nine in ten within about 6 and 4%, but one soft polar mode was 30% too low."}, "notes": ["The force constants are from frozen waves at 4 distinct wavevectors, on a superlattice that is at least 6 Å across.", "The LO–TO splitting is from Born charges and ε∞ found by perturbation theory with r²SCAN.", "The sums over the modes are given whether or not the crystal survives to each temperature, and leave out anharmonicity and thermal expansion.", "An instability between the calculated wavevectors could be missed, as could a weak one to a uniform strain.", "The Debye temperature is that of a Debye spectrum with the same mean frequency, and can lie far from the usual one, which rests on the sound waves.", "The dispersion's lines are in the reciprocal axes of the conventional cell, and run from Γ up to the wave that doubles the primitive cell. A point with * is interpolated, which is least sure for the lowest branches, and can make a real mode imaginary. At ζ = 0 the longitudinal modes have their shift for that direction. On a superlattice under 10 Å across, a low mode with * can be off by half or more, as one was in our test of HfVGe. Here the interpolation may well make the lowest modes too soft.", "Wavevectors q are in the reciprocal axes of the conventional cell.", "The remaining notes are on the crystal's structure and ground state.", "The gap in r²SCAN+rVV10 is typically 20 to 30% too narrow, by our tests."], "caution": "Some of these results are doubtful; see the notes after them.", "structure": {"cell": {"a": 3.415, "c": 23.8}, "sites": [["Ag", "3a", 0.3317, 0, "1/3"], ["C", "6c", 0.0747, 0.492, 0.214], ["N", "3b", 0.2866, 0, "5/6"], ["N", "6c", 0.1435, 0.6335, 0.2598]], "relaxed_in": "r²SCAN+rVV10", "starting_structure": "a calculated one from the Materials Project"}, "values": {"has_imaginary_modes": null, "highest_frequency_cm-1": 2388, "optical_frequencies_at_gamma_cm-1": [14, 18, 18, 20, 33, 33, 41, 57, 57, 69, 69, 77, 84, 96, 96, 97, 118, 119, 119, 164, 164, 221, 235, 235, 310, 310, 349, 471, 471, 471, 492, 494, 494, 513, 513, 513, 636, 638, 638, 977, 980, 980, 1471, 1480, 1480, 2302, 2335, 2335, 2335, 2388, 2388], "frequencies_at_zone_boundary_cm-1": {"A": [7, 7, 7, 11, 21, 21, 27, 27, 41, 49, 49, 51, 71, 71, 78, 92, 92, 98, 112, 117, 117, 133, 133, 185, 224, 224, 262, 271, 343, 343, 471, 471, 471, 494, 494, 494, 513, 513, 513, 636, 636, 639, 978, 978, 981, 1480, 1480, 1480, 2335, 2335, 2335, 2388, 2388, 2388], "M": [28, 32, 32, 40, 46, 48, 55, 78, 83, 100, 100, 118, 130, 135, 142, 143, 151, 153, 173, 174, 184, 198, 209, 217, 221, 233, 239, 311, 311, 358, 484, 484, 495, 506, 506, 506, 525, 525, 535, 639, 645, 648, 971, 974, 976, 1466, 1467, 1468, 2247, 2251, 2253, 2309, 2314, 2315], "L": [31, 32, 40, 44, 45, 49, 56, 66, 86, 100, 103, 113, 129, 137, 139, 144, 153, 157, 166, 177, 185, 197, 204, 218, 222, 228, 264, 274, 342, 348, 484, 485, 495, 506, 506, 506, 525, 525, 534, 639, 645, 648, 971, 974, 977, 1466, 1466, 1468, 2247, 2252, 2253, 2309, 2314, 2315]}, "dispersion_cm-1": {"(ζ, 0, 0)": {"ζ = 0": [0, 0, 0, 14, 18, 18, 20, 33, 34, 41, 57, 62, 69, 71, 77, 84, 96, 97, 107, 118, 119, 119, 164, 174, 221, 235, 239, 310, 310, 349, 471, 471, 479, 492, 494, 494, 513, 513, 513, 636, 638, 643, 977, 980, 982, 1471, 1480, 1481, 2302, 2335, 2335, 2337, 2388, 2388], "ζ = 1/4*": [14, 28, 31, 33, 42, 45, 49, 66, 67, 78, 85, 90, 107, 115, 117, 123, 124, 130, 143, 146, 155, 167, 183, 191, 222, 232, 235, 307, 309, 355, 479, 479, 493, 494, 500, 501, 518, 519, 525, 638, 643, 645, 974, 978, 980, 1468, 1469, 1470, 2272, 2293, 2295, 2323, 2324, 2328], "ζ = 1/2": [28, 32, 32, 40, 46, 48, 55, 78, 83, 100, 100, 118, 130, 135, 142, 143, 151, 153, 173, 174, 184, 198, 209, 217, 221, 233, 239, 311, 311, 358, 484, 484, 495, 506, 506, 506, 525, 525, 535, 639, 645, 648, 971, 974, 976, 1466, 1467, 1468, 2247, 2251, 2253, 2309, 2314, 2315]}, "(ζ, ζ, 0)": {"ζ = 0": [0, 0, 0, 14, 18, 18, 20, 33, 34, 41, 57, 62, 69, 71, 77, 84, 96, 97, 107, 118, 119, 119, 164, 174, 221, 235, 239, 310, 310, 349, 471, 471, 479, 492, 494, 494, 513, 513, 513, 636, 638, 643, 977, 980, 982, 1471, 1480, 1481, 2302, 2335, 2335, 2337, 2388, 2388], "ζ = 1/3*": [30, 40, 40, 42, 45, 45, 51, 92, 92, 131, 132, 132, 145, 145, 155, 155, 155, 163, 178, 179, 179, 181, 206, 206, 217, 234, 234, 312, 312, 358, 494, 494, 494, 506, 506, 506, 527, 527, 528, 642, 645, 645, 971, 974, 974, 1466, 1466, 1468, 2242, 2243, 2243, 2311, 2311, 2312], "ζ = 1/2": [28, 32, 32, 40, 46, 48, 55, 78, 83, 100, 100, 118, 130, 135, 142, 143, 151, 153, 173, 174, 184, 198, 209, 217, 221, 233, 239, 311, 311, 358, 484, 484, 495, 506, 506, 506, 525, 525, 535, 639, 645, 648, 971, 974, 976, 1466, 1467, 1468, 2247, 2251, 2253, 2309, 2314, 2315]}, "(0, 0, ζ)": {"ζ = 0": [0, 0, 0, 14, 18, 18, 20, 33, 33, 48, 57, 57, 69, 69, 77, 84, 96, 96, 97, 119, 119, 136, 164, 164, 221, 235, 235, 310, 310, 355, 471, 471, 471, 494, 494, 494, 513, 513, 513, 636, 638, 638, 977, 980, 980, 1480, 1480, 1481, 2335, 2335, 2335, 2388, 2388, 2388], "ζ = 1/4*": [4, 4, 9, 14, 14, 22, 23, 29, 38, 47, 53, 55, 67, 75, 75, 88, 94, 97, 102, 114, 123, 135, 144, 180, 222, 228, 247, 289, 328, 352, 471, 471, 471, 494, 494, 494, 513, 513, 513, 636, 637, 639, 977, 979, 980, 1480, 1480, 1481, 2335, 2335, 2335, 2388, 2388, 2388], "ζ = 1/2": [7, 7, 7, 11, 21, 21, 27, 27, 41, 49, 49, 51, 71, 71, 78, 92, 92, 98, 112, 117, 117, 133, 133, 185, 224, 224, 262, 271, 343, 343, 471, 471, 471, 494, 494, 494, 513, 513, 513, 636, 636, 639, 978, 978, 981, 1480, 1480, 1480, 2335, 2335, 2335, 2388, 2388, 2388]}}, "density_of_states": {"bin_width_cm-1": 200, "percent_of_modes": [42, 13, 17, 6, 6, 0, 0, 6, 0, 0, 0, 11]}, "mean_frequency_cm-1": 589, "mean_frequency_by_element_cm-1": {"Ag": 87, "C": 843, "N": 587}, "debye_temperature_of_the_mean_frequency_K": 1129, "widest_gap_cm-1": 761, "branch_groups": [{"branches": 30, "range_cm-1": [0, 358], "kinetic_energy_percent": {"N": 55, "Ag": 30, "C": 15}}, {"branches": 9, "range_cm-1": [471, 535], "kinetic_energy_percent": {"C": 77, "N": 23}}, {"branches": 3, "range_cm-1": [636, 648], "kinetic_energy_percent": {"C": 65, "N": 35}}, {"branches": 3, "range_cm-1": [971, 982], "kinetic_energy_percent": {"N": 79, "C": 21}}, {"branches": 3, "range_cm-1": [1466, 1481], "kinetic_energy_percent": {"N": 98}}, {"branches": 6, "range_cm-1": [2242, 2388], "kinetic_energy_percent": {"C": 65, "N": 35}}], "zero_point_energy_meV_per_atom": 109.5, "vibrational_free_energy_meV_per_atom": {"50 K": 109, "100 K": 105, "200 K": 90, "298 K": 68, "600 K": -31, "1000 K": -211}, "vibrational_entropy_J_per_K_mol_atoms": {"50 K": 4.5, "100 K": 9.9, "200 K": 18.3, "298 K": 24.6, "600 K": 37.6, "1000 K": 48.5}, "isochoric_heat_capacity_J_per_K_mol_atoms": {"50 K": 5.8, "100 K": 10.0, "200 K": 14.3, "298 K": 16.8, "600 K": 20.3, "1000 K": 22.4}, "isochoric_specific_heat_at_298_K_J_per_g_K": 0.578, "mean_on_site_force_constant_N_per_m": {"Ag": 112, "C": 945, "N": 645}, "rms_displacement_along_one_axis_at_298_K_Å": null, "rms_displacement_along_one_axis_at_0_K_Å": null, "rms_displacement_by_axis_at_298_K_Å": null}, "ground_state": {"method": "r²SCAN+rVV10", "program": "dft", "energy_above_hull_meV_per_atom": 411, "magnetic_order": "none"}, "notes_on_the_results": {"notes": ["No mode is imaginary at the wavevectors that were calculated. Between them the interpolation dips to 20i cm⁻¹ in a few modes, which is probably its own error. Calculated directly at q = (1/8, 0, 0), where it gave 20i, the lowest mode is 13 cm⁻¹.", "The mode of 7 cm⁻¹ at A is within the calculation's noise of zero, and so might be imaginary.", "The optical frequencies at Γ are without the shift of the longitudinal modes, which takes none above the highest.", "The zone's boundary is listed only where a wave doubles the cell. The softest mode there has 61% of its kinetic energy on Ag, 25% on N and 14% on C, and moves the atoms mostly perpendicular to c.", "The displacements are unsettled and may be far off, and the sums at 50 to 200 K are less sure than the rest, since they rest on the longest waves, which the interpolation makes too soft."]}, "run_times": {"this_property": ["r²SCAN+rVV10 single point (18 atoms, 96 k-points): 30 s on 4 vCPUs (AMD EPYC).", "r²SCAN+rVV10 single point, 112 runs: from 10 s (18 atoms, 96 k-points) to 95 s (144 atoms, 7 k-points) on 16 vCPUs (AMD EPYC), summing to 65 min.", "r²SCAN DFPT permittivity and Born charges with their ground state (18 atoms, 49 k-points, further k-points of its own for the field's response): 18 s on 16 vCPUs (AMD EPYC).", "phonopy, phonon spectrum and thermal properties from given force constants (18 atoms): 12 s on 4 vCPUs (Intel Xeon).", "phonopy, phonon density of states from given force constants (18 atoms): 5 s on 4 vCPUs (Intel Xeon).", "phonopy, phonon dispersion from given force constants (18 atoms): 1 s on 4 vCPUs (Intel Xeon).", "Together these used 17 vCPU-hours."]}}